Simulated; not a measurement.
{"formula": "EuIn", "space_group": "P4/mmm", "property": "orbital make-up of the electronic states", "method": {"name": "r²SCAN, with Löwdin's projections of the states", "program": "our DFT code", "known_error": "In our tests on 61 crystals, our DFT code and VASP agreed within 0.05 eV on a centre and 1 point on a share nine times in ten, but another choice of orbitals often changes a share by 10 to 60% of itself, and typically moves a centre by 0.1 eV, or by 0.3 for an early metal's d and 0.7 for a metal's p."}, "notes": ["Our DFT code projects the states on free atoms' orbitals, made orthogonal by Löwdin's method, and our own script averages over energy, so counts and shares are approximate.", "A shell's centre is the mean energy of the middle 80% of its filled states, over all its element's atoms, and its marks are the means around their 10% and 90% points. Its count includes its share of the bonds, so a formally empty shell has one too.", "Energies are from the Fermi level, and states are counted down to −12 eV, or −17 for Eu 5d, In 5s and In 5p. A shell may have gaps between its marks, so its centre is a mean and needn't be a level. Weight in a distant band can pull a mark far out, and the centre too.", "Densities of states are of both spins, and are converged to about 5%, except beside narrow peaks and in dips. Those at the Fermi level are averaged over about 0.1 eV, so beside a steep edge they take in its tail.", "The rest of the states lies in shells that aren't named, such as most elements' outer s, or in no orbital, as between the atoms. Most metals' empty p shells aren't projected on, so their neighbours' counts and shares take in part of that weight.", "The d shell of Eu is wide enough to take in part of the neighbours' states, so its weight in the filled states and at the Fermi level can be too high.", "These states are calculated without spin–orbit coupling, which would split Eu 4f and In 5p.", "The remaining notes are on the crystal's structure and ground state.", "r²SCAN puts Eu's filled 4f levels too high, which narrows the gap of a compound of divalent Eu or closes it, and its volume can be 5% too small.", "r²SCAN can choose the wrong magnetic order in a metal."], "values": {"filled_shells": {"Eu 5d": {"electrons_per_atom": 1.6, "centre_eV": -2.37, "lower_mark_eV": -5.5, "upper_mark_eV": -0.3}, "Eu 4f": {"electrons_per_atom": 6.8, "centre_eV": -0.46, "lower_mark_eV": -0.6, "upper_mark_eV": -0.4}, "In 5s": {"electrons_per_atom": 1.2, "centre_eV": -5.39, "lower_mark_eV": -6.5, "upper_mark_eV": -3.4}, "In 5p": {"electrons_per_atom": 1.9, "centre_eV": -1.47, "lower_mark_eV": -4.0, "upper_mark_eV": -0.3}}, "states_at_the_fermi_level_per_eV_per_atom": 0.9, "mean_states_per_eV_per_atom_in_ranges_from_the_fermi_level": {"−1.5 to 0 eV": 2.87, "−0.3 to 0 eV": 1.03, "0 to 0.3 eV": null, "0 to 1.5 eV": 0.64}, "shares_at_the_fermi_level_percent": {"In 5p": 35, "Eu 5d": 32, "Eu 4f": 30, "In 5s": 2, "the rest": 3}, "states_at_the_fermi_level_per_eV_per_atom_of_its_element": {"Eu 5d": 0.57, "Eu 4f": 0.53, "In 5s": 0.033, "In 5p": 0.62}}, "structure": {"cell": {"a": 3.967, "c": 3.884}, "sites": [["Eu", "1a", 0, 0, 0], ["In", "1d", 0.5, 0.5, 0.5]], "relaxed_in": "r²SCAN", "starting_structure": "a calculated one from the Materials Project"}, "ground_state": {"method": "r²SCAN", "program": "our DFT code", "energy_above_hull_meV_per_atom": 15, "magnetic_order": "antiferromagnetic"}, "notes_on_the_results": {"notes": ["No value is given for the mean density of states from 0 to 0.3 eV, since the k-mesh may be too coarse for it.", "Within 1.5 eV of the Fermi level the density of states, per eV and atom and averaged over about 0.1 eV, is highest (14.39) at −0.45 eV. It stays above half of that from −0.58 to −0.33 eV. Within 1.5 eV of the Fermi level it is lowest (0.47) at +1.15 eV.", "The remaining notes are on the crystal's structure and ground state.", "The crystal's structure is within 0.1 Å of space group Pm-3m.", "The crystal lies 15 meV per atom above another structure of this formula, one built by analogy with a form of CaIn, in space group I4/mmm.", "The starting and relaxed structures are both distorted forms of one more symmetric crystal, but about different axes of it. The given structure, and any values by direction, are those of one domain of that distortion. A mixture of domains, or warmth, could average the distortion out."]}, "run_times": {"this_property": ["Our DFT code, r²SCAN single point with density of states (4 atoms, 441 k-points, 2,448-point k-mesh for the density of states, spin-polarised): 23 s on 16 vCPUs (AMD EPYC)."]}}